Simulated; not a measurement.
{"property": "core-level binding energies and their shifts (XPS)", "surface": "bare Pd(111)", "species": "SiH3(NiPr2) ((diisopropylamino)silane), after a reaction on the surface. It is split into C6H14NSi (bonded to the surface's Pd) and 3 × H (bonded to the surface's Pd). Within the adsorbate 3 Si–H bonds opened.", "structure_from": "r²SCAN+rVV10 in our DFT code relaxed it, after a search with a learned potential. That search was for the whole adsorbate and met this product on the way, so other products may lie lower, and the barrier to it wasn't calculated. In that functional it lies at -4.84 eV from the clean slab and the free adsorbate.", "series": ["Core levels of the products of the adsorption of the monoaminosilanes on bare Pd(111), changing the amino group", "Core levels of the products of the adsorption of SiH3(NiPr2) on the close-packed faces of bare metals, changing the metal"], "slab": "The slab was cut from the bulk crystal, with 4 atomic layers. The lowest 2 are held at the bulk's places. Here its cell has 64 Pd, Si, 17 H, 6 C and N in all, on 1.05 nm², which makes 0.95 of the added species per nm².", "definition": "A binding energy is the energy that takes one electron out of that atom's core shell, with the other electrons relaxed and the nuclei held, as in the main line of an X-ray photoelectron spectrum (XPS). It counts from the Fermi level. For a shift from a gas, the clean face's work function is added. A shift is this line less the other, so that a positive one is a higher binding energy. Its initial-state part is the change in the depth of the shell's Kohn–Sham level without a hole, and its final-state part is the rest, which is negative where the hole is better screened. Satellites, multiplets and vibrations are left out.", "method": "Plane-wave PAW DFT in VASP 6.6.1, in r²SCAN, RPBE and PBEsol, all on that one structure, with a cutoff of 450 eV, real-space projectors, Gaussian smearing of 0.15 eV, a shifted 3×3 mesh, and the Coulomb kernel cut off across the vacuum. The PAW files are Pd, Si_GW, H, C and N_GW. Each energy is the difference of two self-consistent total energies, with and without the hole (ΔSCF). The hole is spherical and has no spin, and the rest of the core is frozen. The runs have no spin. The electron goes to the Fermi level. Our own classical correction, for a charge and its mirror image with the calculated dipole, takes out the repulsion of the hole's periodic images. Charges are Bader's, from critic2, and count the hole's own. They're only a rough guide to a shift, since a hole makes its atom's basin swell, and the border between two atoms of one element moves easily. So a species' gain of Bader electrons overstates what the hole draws from the slab, most of all where its atom is bonded to the surface. A bond here is a distance within about 0.4 Å of the sum of two covalent radii. For H that is 0.3 Å, so a line's fragment may be named without an H that bridges to the surface.", "scale": "The calculation gives only differences, so each functional is made to match one measured line of each element, which no shift depends on: Si 2p3/2 at 107.1 eV in SiH4 gas (our estimate from the 107.3 eV that Ozaki et al., 2016 give for Si 2p, which we take for the doublet's centre); N 1s at 405.52 eV in NH3 gas (as given by Jana and Herbert, 2023); C 1s at 290.84 eV in CH4 gas (as given by Wang and Chong, 2025); Pd 3d5/2 at 335.08 eV from the Fermi level in palladium (as given by NIST Technical Note 1289).", "known_errors": "Our lab check was on faces of metals, clean and with atoms or small molecules. r²SCAN missed 19 measured shifts of the substrate's own top atoms by 0.07 eV on average, or 20% of their mean size (RPBE by 0.06 eV and PBEsol by 0.06 eV), and by 0.1 at most, and had the right sign in 15 of the 15 of 0.2 eV or more. It missed 34 binding energies by 0.20 eV on average, or 0.05% (RPBE by 0.26 eV and PBEsol by 0.27 eV), and by 0.7 at most. In a change of those from one species or surface to another it missed by 0.29 eV, or 23% of the changes' mean size. That met our own marks. It had no case like this one, with such a species on this sort of substrate, so these values' errors may be larger. On the molecules by which we chose the PAW files, r²SCAN's shifts differed on average from those of all-electron PySCF, whose whole core relaxes, by 0.18 eV for Si (7%; 6 molecules; 0.11 eV in the final-state part alone), 0.04 eV for N (1%; 8 molecules; 0.02 eV in the final-state part alone), 0.05 eV for C (1%; 10 molecules; 0.03 eV in the final-state part alone) and 0.12 eV for Pd (in a shift of only 0.0; 2 molecules; 0.01 eV in the final-state part alone). In tests on Al, Cu or Ru, a line moved by 0.02 eV on average and 0.07 at most with the holes twice as far apart, at the same coverage (6 holes, in PBEsol); by 0.01 eV on average and 0.02 at most with a finer k-mesh (6 holes, in PBEsol); by 0.04 eV on average and 0.14 at most with a cutoff of 600 eV and exact projectors (6 holes, in r²SCAN). At the top of a tall species the holes' distance moved one by 0.11 eV. No thicker slab of a metal was tested. No shift of a surface species from a free molecule was checked against measurements, and such a one also has the error of the face's vacuum level. The lines are for this coverage, and include the field of the species in the other cells. In three PBEsol tests outside metals, a quarter of the coverage moved a line by 0.14 to 0.37 eV, or 14 to 27% of the species' change to the vacuum level. A line also depends on its structure: bonds 0.02 Å shorter moved one molecule's Hf 4f by 0.22 eV.", "substrate": {"about": "Its own lines are of a hole in a supercell of 64 atoms of the bulk crystal, at the slab's calculated lattice. The scales' crystals have lattices of their own, so even a pure metal's line can differ a little from the one that sets its scale.", "binding_energy_eV": {"Pd 3d5/2": {"r²SCAN": 335.09, "RPBE": 335.09, "PBEsol": 335.09}}, "clean_face's_work_function_eV": {"r²SCAN": 5.28, "RPBE": 5.08, "PBEsol": 5.4}, "work_function_with_the_species_in_r²SCAN_eV": 4.14}, "lines": [{"line": "Si 2p3/2", "atom": "Si1", "which_is": "Si in C6H14NSi, bonded to N, and to 3 Pd of the surface", "atoms_like_it_with_itself": 1, "bond_lengths_ang": {"N": [1.69], "surface Pd": [2.25, 2.25, 2.26]}, "height_over_the_clean_face's_outermost_heavy_atom_ang": 1.6, "binding_energy_eV": {"r²SCAN": 99.67, "RPBE": 99.71, "PBEsol": 99.79}, "shifts": [{"from": "free SiH3(NiPr2)'s Si bonded to 3 H and N", "eV": {"r²SCAN": -1.46, "RPBE": -1.56, "PBEsol": -1.2}, "initial-state_part_in_r²SCAN_eV": 1.93, "final-state_part_in_r²SCAN_eV": -3.39}], "in_r²SCAN": {"bader_charge_without_and_with_the_hole_e": [1.97, 1.05], "species'_gain_of_bader_electrons_with_the_hole": 1.74, "correction_for_the_hole's_images_already_included_eV": 0.0}}, {"line": "N 1s", "atom": "N2", "which_is": "N in C6H14NSi, bonded to 2 C and Si", "atoms_like_it_with_itself": 1, "bond_lengths_ang": {"C": [1.48, 1.49], "Si": [1.69]}, "height_over_the_clean_face's_outermost_heavy_atom_ang": 3.3, "binding_energy_eV": {"r²SCAN": 397.96, "RPBE": 398.0, "PBEsol": 398.08}, "shifts": [{"from": "free SiH3(NiPr2)'s N bonded to 2 C and Si", "eV": {"r²SCAN": -0.39, "RPBE": -0.51, "PBEsol": -0.33}, "initial-state_part_in_r²SCAN_eV": 1.92, "final-state_part_in_r²SCAN_eV": -2.31}], "in_r²SCAN": {"bader_charge_without_and_with_the_hole_e": [-1.56, -1.34], "species'_gain_of_bader_electrons_with_the_hole": 0.76, "correction_for_the_hole's_images_already_included_eV": -0.09}}, {"line": "C 1s", "atom": "C3", "which_is": "C in C6H14NSi, bonded to H, N and 2 C", "atoms_like_it_with_itself": 2, "bond_lengths_ang": {"H": [1.1], "N": [1.49], "C": [1.53, 1.53]}, "height_over_the_clean_face's_outermost_heavy_atom_ang": 4.1, "doubt": "With a hole in every cell the work function is under 2 eV, so the species probably draws too many electrons. In one such test, putting the holes twice as far apart cut those by 30%, and the line by 0.11 eV. The hole draws much of an electron from the slab, although it lies over 4 Å above the surface. That state may be weak in a spectrum, whose main line would then lie higher.", "binding_energy_eV": {"r²SCAN": 285.83, "RPBE": 285.85, "PBEsol": 285.82}, "shifts": [{"from": "free SiH3(NiPr2)'s C bonded to H, N and 2 C", "eV": {"r²SCAN": -0.25, "RPBE": -0.35, "PBEsol": -0.21}, "initial-state_part_in_r²SCAN_eV": 1.31, "final-state_part_in_r²SCAN_eV": -1.56}], "in_r²SCAN": {"bader_charge_without_and_with_the_hole_e": [0.38, -0.72], "species'_gain_of_bader_electrons_with_the_hole": 0.54, "range_of_the_like_atoms'_initial-state_shifts_from_this_one_eV": [0.0, 0.08], "correction_for_the_hole's_images_already_included_eV": -0.2}}, {"line": "C 1s", "atom": "C4", "which_is": "C in C6H14NSi, bonded to 3 H and C", "atoms_like_it_with_itself": 4, "bond_lengths_ang": {"H": [1.09, 1.09, 1.09], "C": [1.53]}, "height_over_the_clean_face's_outermost_heavy_atom_ang": 3.9, "doubt": "With a hole in every cell the work function is under 2 eV, so the species probably draws too many electrons. In one such test, putting the holes twice as far apart cut those by 30%, and the line by 0.11 eV.", "binding_energy_eV": {"r²SCAN": 284.52, "RPBE": 284.59, "PBEsol": 284.45}, "shifts": [{"from": "free SiH3(NiPr2)'s C bonded to 3 H and C", "eV": {"r²SCAN": -0.5, "RPBE": -0.6, "PBEsol": -0.48}, "initial-state_part_in_r²SCAN_eV": 1.04, "final-state_part_in_r²SCAN_eV": -1.54}], "in_r²SCAN": {"bader_charge_without_and_with_the_hole_e": [0.02, -1.1], "species'_gain_of_bader_electrons_with_the_hole": 0.45, "range_of_the_like_atoms'_initial-state_shifts_from_this_one_eV": [-0.04, 0.1], "correction_for_the_hole's_images_already_included_eV": -0.19}}, {"line": "Pd 3d5/2", "atom": "Pd5", "which_is": "surface Pd bonded to H and 9 Pd, and to Si of the species", "atoms_like_it_with_itself": 3, "bond_lengths_ang": {"H": [1.84], "Pd": "2.74 to 2.83", "species Si": [2.25]}, "height_over_the_clean_face's_outermost_heavy_atom_ang": 0.1, "binding_energy_eV": {"r²SCAN": 336.07, "RPBE": 335.97, "PBEsol": 335.91}, "shifts": [{"from": "the substrate's own line", "eV": {"r²SCAN": 0.98, "RPBE": 0.88, "PBEsol": 0.82}, "initial-state_part_in_r²SCAN_eV": 0.38, "final-state_part_in_r²SCAN_eV": 0.6}], "in_r²SCAN": {"bader_charge_without_and_with_the_hole_e": [-0.29, -0.01], "range_of_the_like_atoms'_initial-state_shifts_from_this_one_eV": [-0.06, 0.01], "correction_for_the_hole's_images_already_included_eV": 0.0}}, {"line": "Pd 3d5/2", "atom": "Pd6", "which_is": "surface Pd bonded to H and 9 Pd", "atoms_like_it_with_itself": 6, "bond_lengths_ang": {"H": [1.79], "Pd": "2.69 to 2.80"}, "height_over_the_clean_face's_outermost_heavy_atom_ang": 0.0, "binding_energy_eV": {"r²SCAN": 335.13, "RPBE": 335.09, "PBEsol": 335.07}, "shifts": [{"from": "the substrate's own line", "eV": {"r²SCAN": 0.04, "RPBE": 0.0, "PBEsol": -0.02}, "initial-state_part_in_r²SCAN_eV": -0.26, "final-state_part_in_r²SCAN_eV": 0.3}], "in_r²SCAN": {"bader_charge_without_and_with_the_hole_e": [-0.02, 0.18], "range_of_the_like_atoms'_initial-state_shifts_from_this_one_eV": [-0.06, 0.05], "correction_for_the_hole's_images_already_included_eV": 0.0}}], "agreement_of_the_functionals": {"shifts_whose_sign_they_agree_on": 5, "shifts_whose_sign_they_disagree_on": 0, "other_shifts_within_0.1_eV_of_zero_in_one_or_more": 1, "their_mean_span": "0.17 eV, or 28% of the shifts' mean size"}, "clean_face's_top_atoms'_binding_energies_in_r²SCAN_eV": ["Pd bonded to 9 Pd, 0.0 Å deep: 334.83", "Pd bonded to 12 Pd, 2.2 Å deep: 335.02"], "structure": {"about": "In Å, with z along the outward normal. The atoms with lines are numbered, and the rest of the species and the slab's nearest atoms follow.", "cell_ang": [[11.004, 0.0, 0.0], [-5.502, 9.529, 0.0], [0.0, 0.0, 22.0]], "atoms": ["Si1 0.00 0.00 0.00", "N2 -0.03 0.09 1.69", "C3 -1.14 -0.51 2.47", "C4 -1.17 -2.02 2.31", "Pd5 1.40 -0.80 -1.56", "Pd6 4.14 -0.77 -1.58", "C 0.30 2.27 2.82", "C 0.92 0.92 2.46", "C 2.25 1.10 1.75", "C -2.50 0.13 2.15", "H 0.09 2.83 1.90", "H -0.63 2.16 3.37", "H 1.00 2.85 3.43", "H 1.11 0.36 3.38", "H 2.15 1.73 0.86", "H 2.69 0.15 1.45", "H 2.95 1.61 2.42", "H -0.90 -0.28 3.52", "H -2.81 -0.12 1.13", "H -2.46 1.21 2.24", "H -3.26 -0.26 2.83", "H -0.20 -2.46 2.56", "H -1.94 -2.46 2.95", "H -1.41 -2.29 1.27", "H 2.82 -1.63 -0.73", "Pd -1.42 -0.82 -1.54", "Pd 0.00 1.66 -1.53", "H 2.63 7.88 -0.76", "Pd 2.76 1.63 -1.61", "Pd 6.83 -0.76 -1.59", "Pd 5.49 1.60 -1.62", "Pd 2.74 -3.19 -1.58", "Pd 5.49 0.00 -3.87", "Pd 5.49 -3.18 -1.62", "Pd 1.36 -2.37 -3.86", "Pd 2.74 0.01 -3.86", "Pd 4.11 -2.37 -3.87", "Pd -0.01 -3.21 -1.60", "Pd -0.01 0.01 -3.85", "H 9.52 2.50 -0.75", "Pd 8.20 1.62 -1.55", "Pd 2.73 6.32 -1.59", "Pd 1.38 4.00 -1.63"]}, "run_times": ["the ground state of a slab in VASP, in PBEsol and then RPBE and then r²SCAN (89 atoms): 2,178 s on 16 vCPUs (Intel Xeon).", "a core hole of a slab in VASP, in PBEsol and then RPBE and then r²SCAN, 6 runs (89 atoms): 1,576 to 2,678 s each on 16 vCPUs (AMD EPYC, Intel Xeon)."]}